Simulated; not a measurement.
{"formula": "Dy2MgGe2", "space_group": "P4/mbm", "property": "electric field gradients and quadrupole couplings", "method": {"name": "r²SCAN", "program": "our DFT code", "known_error": "In our tests on 74 crystals, 83 quadrupole couplings of various elements lay typically 10% from the measured ones, and within 25% four times in five, though small ones can be far off."}, "notes": ["The gradients are for atoms at rest. Vzz is the tensor's principal value of largest size. A coupling is the size of eQVzz/h, for the isotope's tabulated quadrupole moment Q (Stone, IAEA, INDC(NDS)-0833, 2021).", "In our tests on five metals of lanthanides with 4f in the core, each relaxed in both codes, our DFT code's and VASP's gradients at atoms other than the lanthanide and Pt differed by up to a quarter, and small ones and their asymmetries by more.", "Any hyperfine field from the 4f moments of Dy is left out.", "The remaining notes are on the crystal's structure and ground state.", "Dy is calculated as trivalent, with its 4f electrons held in the core, so their moment and levels are left out. Its PAW file is pslibrary's, regenerated with an added f projector that was set by agreement with VASP."], "caution": "Some of these results are doubtful; see the notes after them.", "structure": {"cell": {"a": 7.241, "c": 4.223}, "sites": [["Dy", "4g", 0.1779, 0.6779, 0], ["Mg", "2b", 0, 0, 0.5], ["Ge", "4h", 0.3774, 0.8774, 0.5]], "relaxed_in": "r²SCAN", "starting_structure": "a calculated one from the Materials Project"}, "values": {"sites": {"Dy": {"Vzz_1e21_V_per_m2": null}, "Mg": {"Vzz_1e21_V_per_m2": -0.39, "asymmetry": 0.0, "Vzz_axis": "along c", "isotope": "25Mg", "quadrupole_coupling_size_MHz": 1.87, "highest_NQR_line_MHz": 0.562}, "Ge": {"Vzz_1e21_V_per_m2": 9.58, "asymmetry": 0.84, "isotope": "73Ge", "quadrupole_coupling_size_MHz": 45.4, "highest_NQR_line_MHz": 7.12}}}, "ground_state": {"method": "r²SCAN", "program": "our DFT code", "energy_above_hull_meV_per_atom": 0, "magnetic_order_without_4f_moments": "none"}, "notes_on_the_results": {"notes": ["In 10²¹ V/m², Vzz comes out as +6.3 (asymmetry 0.93) at Dy. That isn't given as a value, since the 4f electrons are frozen as a round shell, which leaves out their own gradient.", "At Ge, a coarser mesh of k-points may change the gradient by up to a quarter, or by 0.04 × 10²¹ V/m² where it is small.", "Where the asymmetry is near 1, Vzz's sign and axis say little."]}, "run_times": {"this_property": ["Our DFT code, r²SCAN single point with electric field gradients, 2 runs (10 atoms): 7 s (882 k-points) and 10 s (1,782 k-points) on 16 vCPUs (AMD EPYC)."]}}